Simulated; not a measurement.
{"material": "amorphous SiO₂/largely crystalline HfO₂ with an oxide layer of Ta, at 10.9×10¹⁴ cations/cm²", "family": "thinner and thicker dipole layers between amorphous silica and largely crystalline hafnia", "design": {"dopant": "Ta", "codopant": null, "share": 50, "cations": 12}, "added_cations_1e14_per_cm2": {"Ta": 10.88}, "method": "Learned potentials made this structure. NEP89 quenched the two films, and PET-MAD relaxed them, and then, with every mass set to 25 u, melted the middle of the stack at 5000 K, held it at 3200 K for 4.5 ps, cooled it to 1400 K in 9 ps and then to 100 K, and relaxed it. r²SCAN at 500 eV (PAW, Γ point, dipole correction) then relaxed it for up to 12 steps, towards 0.12 eV/Å. Atoms tagged 0 stayed where the potentials put them, and those tagged 2 moved as one body. The undoped stacks' and crystalline oxides' values were calculated beforehand in the DFT code, with the same PAW files. A threshold shift is the vacuum step of a blank, which is the same stack with a layer of HfO₂, less this stack's. The blank's layer has as many cations as this one. What HSE06 adds to the blank is taken from a blank with eight. No cell was tested for whether bonds still join the silica to the hafnia.", "check_against_measurements": "At this dose the method failed its check. With La, Al and Y, mean shifts from the blank were 0.37 V off, where predicting no shift gives 0.29, though the three came out in the measured order. From the stack with no layer, which wasn't the check's zero, they were 0.20 V off. The measured values were interpolated or scaled from other doses, and the other elements and quantities are unchecked at this one. Measured with Ta alone, in other stacks: about +0.1 V from a cap of unknown dose (Sato et al., VLSI Symposium 2008).", "limits": "There is no silicon channel, gate metal or fixed charge, and the layer was put at the interface by hand. The potentials have no explicit long-range electrostatics. PET-MAD's energies favour large dipoles more than r²SCAN's do, so it probably exaggerates differences between layers. The slab's free faces can set its gap. The melt's height is fixed by an assumed volume for each oxide, which the added thickness mostly repeats.", "note": "This is one small glass. Its step scatters from glass to glass by 0.6 to 1.2 V, depending on the layer, so only the mean of many is a prediction. A state's shares are as the DFT code divides it among the atoms, and another division would give other shares.", "zero_of_the_shifts": "The blank only adds HfO₂ to HfO₂, which should shift nothing, yet its vacuum step lies 0.41 ± 0.05 V from that of the stack with no layer, for an unknown cause. So the zero of these shifts is unsure by about that much, and those from the blank were mostly more negative than the measured ones. This layer's mean shift is negative from the blank and positive from the stack with no layer, so the calculation doesn't show which way it moves a threshold.", "threshold_shift_of_all_cells_V": {"mean": -0.365, "standard_error": 0.061, "cells": 128, "mean_from_the_stack_with_no_layer": 0.045}, "r2SCAN": {"vacuum_step_hafnia_less_silica_eV": -1.99, "slab_gap_eV": 3.721, "highest_filled_state_shares": {"O": 0.95, "Si": 0.0, "Hf": 0.01, "Ta": 0.04}, "lowest_empty_state_shares": {"O": 0.36, "Si": 0.0, "Hf": 0.08, "Ta": 0.56}, "threshold_shift_V": 0.644, "largest_force_left_eV_per_angstrom": 0.153, "dopants": {"Ta": {"effective_coordination_number": 4.96, "oxygen_bond_angstrom": 1.927, "share_of_its_oxygens_on_Si": 0.18, "share_of_its_oxygens_on_Hf": 0.51}}, "Si_O_Si_bridges": 43, "oxygens_on_one_Si": 10, "O_O_bonds": 0}, "HSE06_on_that_structure": {"vacuum_step_hafnia_less_silica_eV": -2.133, "slab_gap_eV": 4.813}, "structure_from_the_learned_potentials": {"cell_angstrom": [10.5, 10.5, 31.0], "elements": "O Si Si Si O O O Si O O O O O O O Si O O Si Si O O Si O O Si O O Si O Si O Si O Si O O O Si O O O O O Si Si O O O Si O O O O Si O O Si O O O O O Si O Si O Si Si Si O O O O Hf O O O Hf Hf O Hf O Hf Hf O O Hf O O O O Hf O O O O Hf Hf O O O Hf O O Hf O O O O Hf O Hf Hf O O Hf Hf Hf O O O O O O O O O Hf O O Hf Hf Hf Hf O O O O Hf O O O O O O O O O O O O Ta Ta O Ta O O Ta Ta Ta O Ta Ta Ta Ta O Ta O O O O O O O O Ta O O O O O O O O O", "tags": "000101011001010100111011011100010111100000010000100101010111101011000101121212111112222212121112122222221121222112121211212212111121221211222111111111111111111111111111111111111111111111", "positions_angstrom": [[7.743, 0.365, 5.398], [9.655, 6.299, 8.016], [7.18, 1.645, 6.273], [7.406, 7.301, 11.851], [1.966, 5.513, 5.6], [2.69, 4.054, 9.496], [10.245, 7.582, 7.231], [2.121, 9.098, 10.132], [3.477, 8.568, 10.823], [6.762, 8.245, 5.203], [7.498, 1.3, 7.851], [1.723, 0.043, 10.734], [8.402, 5.485, 7.366], [5.084, 10.402, 11.821], [0.429, 5.288, 7.938], [5.111, 2.847, 11.458], [3.124, 0.401, 6.624], [3.268, 7.054, 7.362], [10.064, 7.242, 10.818], [2.424, 3.271, 10.89], [7.008, 6.03, 10.942], [9.973, 4.476, 5.646], [5.43, 5.649, 10.745], [4.863, 3.414, 12.964], [5.882, 6.712, 7.191], [9.249, 0.638, 12.438], [8.8, 8.042, 11.477], [7.103, 10.157, 9.968], [1.796, 0.036, 7.494], [5.55, 1.588, 6.073], [4.544, 6.226, 7.949], [0.859, 8.117, 10.435], [3.195, 3.532, 8.041], [9.343, 6.648, 9.516], [8.917, 3.013, 14.554], [4.533, 5.976, 12.049], [0.689, 5.397, 15.656], [1.057, 1.199, 8.388], [6.973, 10.341, 8.4], [4.412, 6.795, 5.064], [4.245, 4.676, 7.566], [9.366, 8.758, 5.212], [4.045, 2.17, 8.149], [3.667, 2.22, 11.04], [7.913, 9.271, 5.792], [8.308, 4.665, 5.969], [7.144, 5.593, 5.165], [2.264, 9.379, 8.54], [9.047, 1.976, 13.313], [2.872, 6.86, 5.784], [5.365, 10.351, 8.042], [3.119, 4.329, 15.197], [7.734, 9.245, 7.441], [6.076, 8.199, 11.778], [6.051, 6.814, 5.579], [0.992, 2.571, 10.687], [7.751, 3.126, 5.943], [6.578, 0.318, 11.367], [10.488, 6.073, 11.843], [4.792, 6.46, 9.506], [9.683, 4.302, 13.922], [1.903, 3.441, 7.029], [5.408, 4.073, 10.438], [0.908, 4.65, 6.506], [9.782, 0.767, 10.881], [4.595, 8.859, 11.966], [0.64, 10.018, 6.523], [0.274, 8.526, 6.032], [4.538, 0.976, 7.191], [0.705, 1.122, 10.08], [1.712, 7.989, 5.394], [6.413, 1.918, 11.258], [5.191, 2.562, 16.785], [2.258, 5.89, 24.115], [10.185, 2.367, 21.798], [10.232, 2.394, 23.908], [6.076, 7.548, 22.196], [2.259, 9.39, 24.118], [4.805, 2.42, 21.814], [4.805, 5.879, 21.806], [8.799, 0.768, 22.181], [9.988, 5.924, 21.739], [8.884, 2.306, 20.091], [3.725, 9.389, 25.515], [6.389, 0.646, 24.413], [7.504, 2.397, 24.116], [4.977, 5.895, 23.931], [6.389, 7.644, 24.414], [3.652, 0.65, 21.919], [5.02, 0.643, 25.888], [1.017, 5.878, 20.363], [7.835, 4.146, 25.932], [10.281, 9.439, 21.808], [6.149, 4.128, 22.265], [0.919, 4.115, 22.202], [7.502, 9.396, 24.118], [2.708, 5.07, 17.984], [3.725, 2.388, 25.515], [8.982, 2.394, 25.496], [10.274, 7.644, 25.863], [7.834, 0.647, 25.931], [10.23, 5.893, 23.908], [3.724, 5.889, 25.513], [4.976, 9.394, 23.932], [0.849, 7.628, 22.215], [2.51, 0.8, 20.179], [2.577, 7.638, 25.932], [5.507, 7.668, 18.956], [2.577, 4.139, 25.931], [5.02, 7.64, 25.888], [1.145, 0.639, 24.396], [6.387, 2.319, 20.473], [9.582, 2.376, 17.937], [1.145, 4.139, 24.393], [6.169, 0.672, 22.269], [2.576, 0.639, 25.936], [7.525, 4.063, 20.557], [8.982, 5.893, 25.496], [2.259, 4.132, 20.566], [7.191, 0.482, 18.712], [10.275, 4.141, 25.864], [8.684, 5.758, 20.111], [10.272, 0.644, 25.864], [5.02, 4.143, 25.889], [3.515, 5.861, 20.172], [4.978, 2.396, 23.932], [9.187, 10.011, 20.17], [4.527, 10.106, 19.822], [4.904, 9.441, 21.792], [0.198, 8.066, 19.067], [2.26, 2.388, 24.118], [7.378, 7.348, 20.35], [1.144, 7.64, 24.393], [8.981, 9.394, 25.496], [4.019, 8.95, 15.319], [7.504, 5.894, 24.116], [8.898, 4.095, 22.003], [1.126, 2.348, 20.32], [7.835, 7.644, 25.93], [6.389, 4.145, 24.414], [10.23, 9.394, 23.908], [2.826, 7.886, 18.741], [0.839, 0.68, 22.295], [5.366, 5.095, 17.682], [10.246, 10.212, 13.384], [6.209, 5.653, 20.352], [7.383, 3.371, 15.058], [9.55, 2.435, 15.94], [4.923, 10.033, 17.098], [3.676, 0.435, 15.128], [10.168, 7.41, 14.183], [7.454, 5.743, 16.314], [0.135, 9.064, 14.838], [3.684, 1.374, 16.707], [3.593, 4.18, 22.092], [6.566, 3.954, 16.723], [10.266, 0.53, 18.084], [2.819, 0.694, 18.231], [7.574, 0.73, 20.727], [2.042, 7.573, 20.357], [5.899, 9.578, 18.604], [9.574, 9.129, 16.355], [0.425, 5.748, 13.678], [3.715, 4.893, 13.476], [9.566, 9.269, 18.351], [6.655, 6.715, 14.948], [2.328, 4.124, 12.256], [4.12, 6.47, 18.128], [7.657, 6.788, 13.38], [3.627, 2.606, 20.14], [3.936, 7.25, 16.491], [6.722, 9.398, 20.67], [2.141, 2.365, 16.366], [2.22, 6.209, 13.619], [7.727, 3.492, 18.089], [1.862, 8.963, 15.348], [1.753, 4.241, 16.61], [1.562, 9.48, 20.604], [5.249, 5.634, 14.596], [0.46, 3.704, 18.006], [8.881, 7.72, 21.71], [7.818, 8.408, 18.543], [6.055, 8.411, 15.312], [7.77, 10.472, 12.406], [3.563, 7.857, 21.618], [4.004, 8.568, 13.418]]}, "structure_after_r2SCAN": {"cell_angstrom": [10.5, 10.5, 31.0], "elements": "O Si Si Si O O O Si O O O O O O O Si O O Si Si O O Si O O Si O O Si O Si O Si O Si O O O Si O O O O O Si Si O O O Si O O O O Si O O Si O O O O O Si O Si O Si Si Si O O O O Hf O O O Hf Hf O Hf O Hf Hf O O Hf O O O O Hf O O O O Hf Hf O O O Hf O O Hf O O O O Hf O Hf Hf O O Hf Hf Hf O O O O O O O O O Hf O O Hf Hf Hf Hf O O O O Hf O O O O O O O O O O O O Ta Ta O Ta O O Ta Ta Ta O Ta Ta Ta Ta O Ta O O O O O O O O Ta O O O O O O O O O", "tags": "000101011001010100111011011100010111100000010000100101010111101011000101121212111112222212121112122222221121222112121211212212111121221211222111111111111111111111111111111111111111111111", "positions_angstrom": [[7.743, 0.365, 5.398], [9.655, 6.299, 8.016], [7.18, 1.645, 6.273], [7.517, 7.449, 11.773], [1.966, 5.513, 5.6], [2.731, 4.074, 9.494], [10.245, 7.582, 7.231], [2.193, 9.121, 10.135], [3.609, 8.707, 10.791], [6.762, 8.245, 5.203], [7.498, 1.3, 7.851], [1.736, 0.048, 10.736], [8.402, 5.485, 7.366], [5.216, 10.559, 11.832], [0.429, 5.288, 7.938], [5.274, 2.949, 11.435], [3.124, 0.401, 6.624], [3.268, 7.054, 7.362], [10.156, 7.273, 10.829], [2.58, 3.287, 10.892], [7.088, 6.237, 10.801], [9.973, 4.476, 5.646], [5.53, 5.777, 10.71], [5.049, 3.514, 12.951], [5.882, 6.712, 7.191], [9.343, 0.91, 12.378], [8.908, 8.183, 11.383], [7.156, 10.191, 9.971], [1.796, 0.036, 7.494], [5.55, 1.588, 6.073], [4.544, 6.226, 7.949], [1.009, 8.068, 10.482], [3.195, 3.532, 8.041], [9.451, 6.632, 9.541], [9.151, 3.201, 14.475], [4.747, 6.131, 12.086], [0.987, 6.069, 15.745], [1.057, 1.199, 8.388], [6.973, 10.341, 8.4], [4.412, 6.795, 5.064], [4.245, 4.676, 7.566], [9.366, 8.758, 5.212], [4.045, 2.17, 8.149], [3.852, 2.278, 11.015], [7.913, 9.271, 5.792], [8.308, 4.665, 5.969], [7.144, 5.593, 5.165], [2.264, 9.379, 8.54], [9.116, 2.346, 13.094], [2.872, 6.86, 5.784], [5.365, 10.351, 8.042], [3.162, 4.638, 15.13], [7.734, 9.245, 7.441], [6.187, 8.35, 11.832], [6.051, 6.814, 5.579], [1.163, 2.556, 10.761], [7.751, 3.126, 5.943], [6.71, 0.439, 11.351], [10.478, 6.149, 11.943], [4.762, 6.511, 9.504], [10.258, 4.366, 14.176], [1.903, 3.441, 7.029], [5.525, 4.199, 10.439], [0.908, 4.65, 6.506], [9.811, 0.921, 10.8], [4.701, 9.026, 11.946], [0.64, 10.018, 6.523], [0.274, 8.526, 6.032], [4.538, 0.976, 7.191], [0.773, 1.167, 10.069], [1.712, 7.989, 5.394], [6.573, 2.035, 11.177], [5.382, 2.971, 16.58], [2.643, 6.392, 23.98], [10.557, 2.871, 21.642], [10.616, 2.897, 23.774], [6.458, 8.039, 22.08], [2.644, 9.893, 23.983], [5.177, 2.91, 21.678], [5.178, 6.385, 21.68], [9.172, 1.278, 22.058], [10.358, 6.399, 21.615], [9.217, 2.77, 19.952], [4.11, 9.892, 25.38], [6.774, 1.149, 24.279], [7.889, 2.9, 23.981], [5.362, 6.398, 23.796], [6.774, 8.147, 24.279], [4.026, 1.144, 21.803], [5.405, 1.146, 25.753], [1.381, 6.354, 20.255], [8.22, 4.649, 25.797], [10.659, 9.925, 21.676], [6.54, 4.628, 22.126], [1.301, 4.604, 22.073], [7.887, 9.898, 23.984], [2.89, 5.387, 18.051], [4.11, 2.891, 25.381], [9.366, 2.897, 25.361], [10.659, 8.147, 25.728], [8.218, 1.15, 25.796], [10.615, 6.396, 23.774], [4.109, 6.392, 25.378], [5.361, 9.897, 23.797], [1.22, 8.115, 22.094], [2.841, 1.304, 20.08], [2.962, 8.141, 25.797], [5.763, 8.136, 18.739], [2.962, 4.642, 25.796], [5.405, 8.143, 25.754], [1.53, 1.142, 24.262], [6.743, 2.799, 20.342], [9.637, 2.617, 17.747], [1.53, 4.642, 24.259], [6.549, 1.167, 22.144], [2.961, 1.142, 25.802], [7.875, 4.553, 20.42], [9.366, 6.396, 25.361], [2.648, 4.629, 20.416], [7.615, 0.932, 18.56], [10.66, 4.644, 25.729], [9.044, 6.244, 20.006], [10.657, 1.147, 25.729], [5.405, 4.646, 25.755], [3.875, 6.382, 20.063], [5.362, 2.899, 23.798], [9.507, 10.448, 20.093], [4.902, 10.606, 19.693], [5.257, 9.946, 21.665], [0.503, 8.507, 19.074], [2.644, 2.891, 23.983], [7.757, 7.842, 20.279], [1.529, 8.143, 24.259], [9.366, 9.896, 25.361], [4.187, 9.299, 15.246], [7.889, 6.397, 23.982], [9.27, 4.566, 21.854], [1.481, 2.886, 20.14], [8.22, 8.146, 25.796], [6.774, 4.648, 24.28], [10.615, 9.897, 23.774], [3.074, 8.329, 18.582], [1.228, 1.194, 22.133], [5.582, 5.475, 17.619], [10.393, 10.607, 13.362], [6.564, 6.16, 20.218], [7.699, 3.819, 14.924], [9.551, 2.324, 15.785], [5.277, 10.435, 16.945], [3.797, 0.78, 15.06], [10.341, 7.779, 14.056], [7.648, 6.194, 16.216], [0.329, 9.407, 14.764], [3.862, 1.792, 16.589], [3.988, 4.677, 21.946], [6.735, 4.365, 16.526], [10.602, 0.904, 18.023], [3.132, 1.058, 18.148], [7.936, 1.204, 20.614], [2.394, 8.059, 20.243], [6.236, 10.033, 18.459], [9.806, 9.462, 16.308], [0.61, 6.042, 13.757], [3.885, 5.0, 13.422], [9.882, 9.672, 18.268], [6.75, 6.956, 14.808], [2.574, 4.202, 12.215], [4.398, 6.875, 18.042], [7.8, 6.851, 13.269], [3.995, 3.074, 20.017], [4.137, 7.555, 16.368], [7.06, 9.879, 20.552], [2.32, 2.79, 16.403], [2.369, 6.378, 13.437], [7.887, 3.864, 17.887], [2.051, 9.283, 15.283], [1.879, 4.705, 16.622], [1.943, 9.97, 20.5], [5.467, 5.635, 14.677], [0.389, 4.074, 17.664], [9.254, 8.194, 21.627], [8.116, 8.841, 18.469], [6.18, 8.681, 15.078], [7.9, 10.659, 12.413], [3.947, 8.357, 21.488], [4.058, 8.779, 13.384]]}, "run_times": ["melt and quench of 2 cells with the learned potential PET-MAD, 64 runs (186 atoms): 2,757 to 5,511 s each on 4 vCPUs (AMD EPYC, Intel Xeon).", "r²SCAN relaxation, 128 runs (186 atoms): 140 to 1,916 s each on 16 vCPUs (AMD EPYC, Intel Xeon).", "HSE06 single point, 4 runs (186 atoms): 699 to 1,373 s each on 16 vCPUs (AMD EPYC, Intel Xeon)."]}